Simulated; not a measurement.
{"formula": "ScMgIrPd", "space_group": "P4mm", "property": "optical response and colour of a metal", "method": {"name": "r²SCAN", "program": "dft", "known_error": "In our tests on 21 metals, its reflectance near 633 nm missed the measured one by 4 percentage points in the median, but by 19 to 28 in copper, TiN and AuAl₂, and in an earlier test by 38 in VN."}, "notes": ["The spectrum is that of independent particles, without local fields or spin–orbit coupling. The free electrons' damping isn't calculated, but taken as 0.1 eV. The transitions between bands are smeared by 0.1 eV, and their lifetimes, which would smooth peaks and dips, are left out.", "A reflectance is a flat surface's at normal incidence, and the colour is that of its mirror reflection in daylight. They and ε are means over polarisations. The film is free-standing and has that mean ε, and the sunlight is AM1.5G. The sphere is far smaller than the wavelength, and a value for a range is a mean over photon energy.", "The lowest plasmon is taken as the first energy at which ε₁ rises through zero with an ε₂ under 2, or under 5 if that zero is sharp. The strongest peak of energy loss can lie far higher. Over 8 eV ε₁ often grazes zero, so the plasmon can be many eV wide, and another zero could have counted. Its energy hasn't been tested against measurement."], "structure": {"cell": {"a": 3.217, "c": 6.247}, "sites": [["Sc", "1a", 0, 0, 0], ["Mg", "1a", 0, 0, 0.4856], ["Ir", "1b", 0.5, 0.5, 0.2401], ["Pd", "1b", 0.5, 0.5, 0.7329]], "relaxed_in": "r²SCAN", "starting_structure": "a calculated one from the Open Quantum Materials Database"}, "values": {"unscreened_plasma_energy_of_free_electrons_eV": 3.16, "least_unscreened_plasma_energy_over_polarisations_eV": 2.91, "polarisation_of_plasmon_and_onset": "across c", "lowest_plasmon_eV": 13.17, "interband_onset_eV": null, "reflectance_percent": {"450 nm": 43, "550 nm": 61, "633 nm": 66, "650 nm": 67}, "permittivity_at_633_nm": {"ε1": -11, "ε2": 16}, "interband_ε2": {"0.5 eV": 80, "0.75 eV": 106, "1 eV": 48, "1.25 eV": 37, "1.5 eV": 34, "2 eV": 15, "3 eV": 8.3, "5 eV": 9.9}, "plasmonic_quality_−ε1/ε2_at_633_nm": 0.69, "colour_CIELAB": {"L*": 82, "a*": 0, "b*": 17, "C*": 17}, "sunlight_absorbed_by_an_opaque_piece_percent": 36, "daylight_through_a_10_nm_film_percent": 34, "width_of_hyperbolic_range_eV": 0.0, "absorption_of_a_small_sphere_in_water_um2_per_um3": {"400 to 700 nm": 23, "700 to 1350 nm": 3.8}, "mean_interband_ε2_from_800_to_2500_nm": 61}, "ground_state": {"method": "r²SCAN", "program": "dft", "energy_above_hull_meV_per_atom": 74, "magnetic_order": "none"}, "notes_on_the_results": {"notes": ["The free electrons' plasma energy is 3.16 eV (3.3 across c and 2.9 along c). The plasmon is given for light polarised across c, where the crystal conducts best. That polarisation's ε₁ first rises through zero at 0.33 eV, but with an ε₂ of 93 that is too damped to count as a plasmon. The lowest zero that is sharp, or has little loss, is the plasmon at 13.17 eV.", "Up to 8 eV, the mean ε₂ of the transitions between bands has local peaks of 107 at 0.7 eV and 11 at 4.3 eV. For light polarised across c, the ε₂ of the transitions between bands is already over 1 at 0.3 eV, the lowest energy that is looked at, so no onset is given. A clear window, in which it stays under 1 just above the plasmon, is looked for only where the plasmon lies under 5 eV.", "At 633 nm, depending on the polarisation, it reflects 64% across c and 71% along c, a contrast of 8 points by the unrounded values.", "The absorption of a small sphere of it in water has no strong, clear peak between 0.5 and 5 eV, but rises to 49 μm² per μm³ by 5 eV. The sphere's plasmon needs ε₁ near −3.5 and a small ε₂.", "From 4.34 eV to 5.22 eV, ε₁ is negative for one polarisation and positive for another, and that is the widest of several such stretches. But to count as hyperbolic it has to be larger in size than ε₂ in both, and no such range is 0.05 eV wide. Within that stretch it comes nearest at 5.06 eV, where ε is −1.8 + 9.3i across c and 2.3 + 11i along c."]}, "run_times": {"this_property": ["r²SCAN single point with independent-particle optics (4 atoms, 968 k-points, 484-point k-mesh for the optics, 65 bands, k·p interpolation between the k-points): 41 s on 4 vCPUs (AMD EPYC)."]}}